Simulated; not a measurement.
{"material": "amorphous Si₀.₇B₀.₃O₁.₈₅ on GaN", "family": "amorphous insulators on GaN and silicon carbide", "design": {"channel": "GaN", "host": "Si", "guest": "B", "share": 0.3, "nitrogen": 0}, "what": "one periodic stack of amorphous Si₀.₇B₀.₃O₁.₈₅ and GaN(0001), with two interfaces", "formula": "Ga120B14H18N120O94Si32", "method": "Quenched from the melt with the learned potential PET-MAD, and partly relaxed in r²SCAN with the channel's inner planes held. The barriers use this stack's line-up, HSE06 edges for the channel, and dielectric-dependent PBE0 edges for the vibrating glass. The channel is two mirrored halves, whose backs are capped with hydrogen and face each other across a gap.", "check_against_measurements": {"summary": "Barriers for holes were compared with 18 photoemission values from three groups, mostly of simple oxides on GaN. A change of insulator within one group's values was 0.63 eV off, against 1.03 eV for predicting no change, but among the metal oxides alone it was hardly better than predicting no change. Barriers for electrons failed the same check (1.6 eV off, no better than no change), and oxynitrides, the interface's own dipole and the other properties are unchecked.", "properties": {"barrier for holes": {"bar": "missed, with an error in a change of 0.63 eV, where 0.5 was allowed and predicting no change gives 1.03", "least_change_taken_as_resolved": "0.65 eV"}}, "failed": {"barrier for electrons": "an error in a change of 1.63 eV, against a bar of 0.50 and 1.60 for predicting no change"}}, "known_limit": "Against 12 measured cases on GaN and SiC, ten of this method's conduction edges were within about 0.8 eV, as often high as low. MgO's was about 3 eV too low, and that of an oxide of Al and Ti 1.5 eV too high. So a change in the barrier for electrons between insulators was no better than predicting none.", "caveats": ["By our own rule, a cell is partly crystallised if its cations' strongest Bragg peak is over half a perfect crystal's. Glassy ones have 0.15 to 0.4 of it, and some lie between.", "The hybrid's gaps of these glasses can miss those of real films by about 2 eV either way. Silica's is 9.9 eV against a measured 8.9 (Afanas'ev and Stesmans, 2000), and MgO's barriers on GaN are 2.3 eV for holes and 0.1 for electrons, against a measured 1.2 and 2.8 (Supardan and colleagues, 2019)."], "against_photoemission": "This very pair wasn't compared. In the check's SiO₂ on GaN, the barrier for holes is within 0.1 eV of the median of 2 series of measurements (whose values span 1.2 eV). This design may miss by another amount.", "quench_ps": 13.8, "partly_crystallised": false, "strongest_bragg_peak_of_the_cations": 0.173, "barriers_ev": {"electrons": 4.539, "holes": 2.582}, "r2scan_gap_at_one_k_point_ev": 2.291, "largest_force_left_ev_angstrom": 0.057, "structure_from_learned_potential": {"lattice_angstrom": [[9.567, 5.524, 0.0], [-9.567, 5.524, 0.0], [0.0, 0.0, 48.617]], "sites_fractional": [["Ga", 0.0025, 0.5006, 0.5748], ["Ga", 0.1658, 0.8279, 0.5744], ["Ga", 0.0028, 0.0009, 0.575], ["Ga", 0.1751, 0.3325, 0.5792], ["Ga", 0.337, 0.6667, 0.5754], ["Ga", 0.3265, 0.1595, 0.5769], ["Ga", 0.4989, 0.5019, 0.5795], ["Ga", 0.6693, 0.8368, 0.58], ["Ga", 0.4973, 0.9975, 0.5784], ["Ga", 0.6692, 0.336, 0.5779], ["Ga", 0.8285, 0.6627, 0.5769], ["Ga", 0.8335, 0.1634, 0.5716], ["N", 0.1695, 0.6666, 0.5615], ["N", 0.3321, 0.9982, 0.5633], ["N", 0.1688, 0.1668, 0.5627], ["N", 0.3335, 0.4987, 0.5636], ["N", 0.5049, 0.8371, 0.5645], ["N", 0.4961, 0.3294, 0.566], ["N", 0.6632, 0.669, 0.5647], ["N", 0.8346, 0.9982, 0.5632], ["N", 0.6661, 0.1653, 0.5651], ["N", 0.8349, 0.4993, 0.5628], ["N", 0.9984, 0.8298, 0.5642], ["N", 0.0039, 0.3295, 0.5649], ["Ga", 0.1676, 0.667, 0.5225], ["Ga", 0.3334, 0.0002, 0.5234], ["Ga", 0.1677, 0.1675, 0.5233], ["Ga", 0.3336, 0.4995, 0.524], ["Ga", 0.5013, 0.8341, 0.5243], ["Ga", 0.4991, 0.3334, 0.5248], ["Ga", 0.6652, 0.6671, 0.5245], ["Ga", 0.8327, 0.9978, 0.523], ["Ga", 0.665, 0.1666, 0.5237], ["Ga", 0.8334, 0.5002, 0.5234], ["Ga", 0.9994, 0.832, 0.5236], ["Ga", 0.0025, 0.3339, 0.5235], ["N", 0.0, 0.5, 0.5105], ["N", 0.1667, 0.8333, 0.5105], ["N", 0.0, 0.0, 0.5105], ["N", 0.1667, 0.3333, 0.5105], ["N", 0.3333, 0.6667, 0.5105], ["N", 0.3333, 0.1667, 0.5105], ["N", 0.5, 0.5, 0.5105], ["N", 0.6667, 0.8333, 0.5105], ["N", 0.5, 0.0, 0.5105], ["N", 0.6667, 0.3333, 0.5105], ["N", 0.8333, 0.6667, 0.5105], ["N", 0.8333, 0.1667, 0.5105], ["Ga", 0.0, 0.5, 0.4703], ["Ga", 0.1667, 0.8333, 0.4703], ["Ga", 0.0, 0.0, 0.4703], ["Ga", 0.1667, 0.3333, 0.4703], ["Ga", 0.3333, 0.6667, 0.4703], ["Ga", 0.3333, 0.1667, 0.4703], ["Ga", 0.5, 0.5, 0.4703], ["Ga", 0.6667, 0.8333, 0.4703], ["Ga", 0.5, 0.0, 0.4703], ["Ga", 0.6667, 0.3333, 0.4703], ["Ga", 0.8333, 0.6667, 0.4703], ["Ga", 0.8333, 0.1667, 0.4703], ["N", 0.1667, 0.6667, 0.4571], ["N", 0.3333, 1.0, 0.4571], ["N", 0.1667, 0.1667, 0.4571], ["N", 0.3333, 0.5, 0.4571], ["N", 0.5, 0.8333, 0.4571], ["N", 0.5, 0.3333, 0.4571], ["N", 0.6667, 0.6667, 0.4571], ["N", 0.8333, 1.0, 0.4571], ["N", 0.6667, 0.1667, 0.4571], ["N", 0.8333, 0.5, 0.4571], ["N", 0.0, 0.8333, 0.4571], ["N", 1.0, 0.3333, 0.4571], ["Ga", 0.1667, 0.6667, 0.4169], ["Ga", 0.3333, 1.0, 0.4169], ["Ga", 0.1667, 0.1667, 0.4169], ["Ga", 0.3333, 0.5, 0.4169], ["Ga", 0.5, 0.8333, 0.4169], ["Ga", 0.5, 0.3333, 0.4169], ["Ga", 0.6667, 0.6667, 0.4169], ["Ga", 0.8333, 1.0, 0.4169], ["Ga", 0.6667, 0.1667, 0.4169], ["Ga", 0.8333, 0.5, 0.4169], ["Ga", 0.0, 0.8333, 0.4169], ["Ga", 1.0, 0.3333, 0.4169], ["N", 0.0, 0.5, 0.4037], ["N", 0.1667, 0.8333, 0.4037], ["N", 0.0, 0.0, 0.4037], ["N", 0.1667, 0.3333, 0.4037], ["N", 0.3333, 0.6667, 0.4037], ["N", 0.3333, 0.1667, 0.4037], ["N", 0.5, 0.5, 0.4037], ["N", 0.6667, 0.8333, 0.4037], ["N", 0.5, 0.0, 0.4037], ["N", 0.6667, 0.3333, 0.4037], ["N", 0.8333, 0.6667, 0.4037], ["N", 0.8333, 0.1667, 0.4037], ["Ga", 0.0, 0.5, 0.3634], ["Ga", 0.1667, 0.8333, 0.3634], ["Ga", 0.0, 0.0, 0.3634], ["Ga", 0.1667, 0.3333, 0.3634], ["Ga", 0.3333, 0.6667, 0.3634], ["Ga", 0.3333, 0.1667, 0.3634], ["Ga", 0.5, 0.5, 0.3634], ["Ga", 0.6667, 0.8333, 0.3634], ["Ga", 0.5, 0.0, 0.3634], ["Ga", 0.6667, 0.3333, 0.3634], ["Ga", 0.8333, 0.6667, 0.3634], ["Ga", 0.8333, 0.1667, 0.3634], ["N", 0.1667, 0.6667, 0.3503], ["N", 0.3333, 1.0, 0.3503], ["N", 0.1667, 0.1667, 0.3503], ["N", 0.3333, 0.5, 0.3503], ["N", 0.5, 0.8333, 0.3503], ["N", 0.5, 0.3333, 0.3503], ["N", 0.6667, 0.6667, 0.3503], ["N", 0.8333, 1.0, 0.3503], ["N", 0.6667, 0.1667, 0.3503], ["N", 0.8333, 0.5, 0.3503], ["N", 0.0, 0.8333, 0.3503], ["N", 1.0, 0.3333, 0.3503], ["H", 0.3333, 1.0, 0.3293], ["H", 0.1667, 0.1667, 0.3293], ["H", 0.3333, 0.5, 0.3293], ["H", 0.5, 0.8333, 0.3293], ["H", 0.6667, 0.6667, 0.3293], ["H", 0.6667, 0.1667, 0.3293], ["H", 0.8333, 0.5, 0.3293], ["H", 0.0, 0.8333, 0.3293], ["H", 1.0, 0.3333, 0.3293], ["Ga", 0.9954, 0.4989, 0.9984], ["Ga", 0.1708, 0.8324, 0.001], ["Ga", 0.0001, 0.9999, 0.0066], ["Ga", 0.1599, 0.3331, 0.0007], ["Ga", 0.3407, 0.6697, 0.9995], ["Ga", 0.3392, 0.167, 0.0008], ["Ga", 0.4901, 0.4903, 0.9979], ["Ga", 0.6584, 0.8261, 0.9968], ["Ga", 0.4992, 0.0043, 0.0065], ["Ga", 0.6725, 0.3397, 0.998], ["Ga", 0.8264, 0.6638, 0.0003], ["Ga", 0.8297, 0.1649, 0.9999], ["N", 0.1686, 0.6622, 0.0122], ["N", 0.3319, 0.0004, 0.0154], ["N", 0.1689, 0.1671, 0.0131], ["N", 0.3284, 0.497, 0.0131], ["N", 0.5042, 0.8402, 0.014], ["N", 0.505, 0.3346, 0.0133], ["N", 0.6564, 0.6624, 0.012], ["N", 0.8299, 0.9952, 0.0131], ["N", 0.6662, 0.1712, 0.0135], ["N", 0.8343, 0.5051, 0.0138], ["N", 0.0005, 0.8315, 0.0124], ["N", 0.9914, 0.3315, 0.0138], ["Ga", 0.1668, 0.6644, 0.0527], ["Ga", 0.3325, 0.0004, 0.0549], ["Ga", 0.1688, 0.1686, 0.054], ["Ga", 0.3334, 0.4997, 0.053], ["Ga", 0.5008, 0.833, 0.054], ["Ga", 0.5023, 0.3348, 0.053], ["Ga", 0.6643, 0.6657, 0.0525], ["Ga", 0.8308, 0.9992, 0.0536], ["Ga", 0.6681, 0.1695, 0.0538], ["Ga", 0.8334, 0.5001, 0.0532], ["Ga", 0.9998, 0.8312, 0.0539], ["Ga", 0.9987, 0.3337, 0.0533], ["N", 0.0, 0.5, 0.0666], ["N", 0.1667, 0.8333, 0.0666], ["N", 0.0, 0.0, 0.0666], ["N", 0.1667, 0.3333, 0.0666], ["N", 0.3333, 0.6667, 0.0666], ["N", 0.3333, 0.1667, 0.0666], ["N", 0.5, 0.5, 0.0666], ["N", 0.6667, 0.8333, 0.0666], ["N", 0.5, 0.0, 0.0666], ["N", 0.6667, 0.3333, 0.0666], ["N", 0.8333, 0.6667, 0.0666], ["N", 0.8333, 0.1667, 0.0666], ["Ga", 0.0, 0.5, 0.1068], ["Ga", 0.1667, 0.8333, 0.1068], ["Ga", 0.0, 0.0, 0.1068], ["Ga", 0.1667, 0.3333, 0.1068], ["Ga", 0.3333, 0.6667, 0.1068], ["Ga", 0.3333, 0.1667, 0.1068], ["Ga", 0.5, 0.5, 0.1068], ["Ga", 0.6667, 0.8333, 0.1068], ["Ga", 0.5, 0.0, 0.1068], ["Ga", 0.6667, 0.3333, 0.1068], ["Ga", 0.8333, 0.6667, 0.1068], ["Ga", 0.8333, 0.1667, 0.1068], ["N", 0.1667, 0.6667, 0.12], ["N", 0.3333, 1.0, 0.12], ["N", 0.1667, 0.1667, 0.12], ["N", 0.3333, 0.5, 0.12], ["N", 0.5, 0.8333, 0.12], ["N", 0.5, 0.3333, 0.12], ["N", 0.6667, 0.6667, 0.12], ["N", 0.8333, 1.0, 0.12], ["N", 0.6667, 0.1667, 0.12], ["N", 0.8333, 0.5, 0.12], ["N", 0.0, 0.8333, 0.12], ["N", 1.0, 0.3333, 0.12], ["Ga", 0.1667, 0.6667, 0.1603], ["Ga", 0.3333, 1.0, 0.1603], ["Ga", 0.1667, 0.1667, 0.1603], ["Ga", 0.3333, 0.5, 0.1603], ["Ga", 0.5, 0.8333, 0.1603], ["Ga", 0.5, 0.3333, 0.1603], ["Ga", 0.6667, 0.6667, 0.1603], ["Ga", 0.8333, 1.0, 0.1603], ["Ga", 0.6667, 0.1667, 0.1603], ["Ga", 0.8333, 0.5, 0.1603], ["Ga", 0.0, 0.8333, 0.1603], ["Ga", 1.0, 0.3333, 0.1603], ["N", 0.0, 0.5, 0.1734], ["N", 0.1667, 0.8333, 0.1734], ["N", 0.0, 0.0, 0.1734], ["N", 0.1667, 0.3333, 0.1734], ["N", 0.3333, 0.6667, 0.1734], ["N", 0.3333, 0.1667, 0.1734], ["N", 0.5, 0.5, 0.1734], ["N", 0.6667, 0.8333, 0.1734], ["N", 0.5, 0.0, 0.1734], ["N", 0.6667, 0.3333, 0.1734], ["N", 0.8333, 0.6667, 0.1734], ["N", 0.8333, 0.1667, 0.1734], ["Ga", 0.0, 0.5, 0.2137], ["Ga", 0.1667, 0.8333, 0.2137], ["Ga", 0.0, 0.0, 0.2137], ["Ga", 0.1667, 0.3333, 0.2137], ["Ga", 0.3333, 0.6667, 0.2137], ["Ga", 0.3333, 0.1667, 0.2137], ["Ga", 0.5, 0.5, 0.2137], ["Ga", 0.6667, 0.8333, 0.2137], ["Ga", 0.5, 0.0, 0.2137], ["Ga", 0.6667, 0.3333, 0.2137], ["Ga", 0.8333, 0.6667, 0.2137], ["Ga", 0.8333, 0.1667, 0.2137], ["N", 0.1667, 0.6667, 0.2269], ["N", 0.3333, 1.0, 0.2269], ["N", 0.1667, 0.1667, 0.2269], ["N", 0.3333, 0.5, 0.2269], ["N", 0.5, 0.8333, 0.2269], ["N", 0.5, 0.3333, 0.2269], ["N", 0.6667, 0.6667, 0.2269], ["N", 0.8333, 1.0, 0.2269], ["N", 0.6667, 0.1667, 0.2269], ["N", 0.8333, 0.5, 0.2269], ["N", 0.0, 0.8333, 0.2269], ["N", 1.0, 0.3333, 0.2269], ["H", 0.3333, 1.0, 0.2478], ["H", 0.1667, 0.1667, 0.2478], ["H", 0.3333, 0.5, 0.2478], ["H", 0.5, 0.8333, 0.2478], ["H", 0.6667, 0.6667, 0.2478], ["H", 0.6667, 0.1667, 0.2478], ["H", 0.8333, 0.5, 0.2478], ["H", 0.0, 0.8333, 0.2478], ["H", 1.0, 0.3333, 0.2478], ["O", 0.6961, 0.9798, 0.9165], ["Si", 0.736, 0.0758, 0.7292], ["O", 0.7185, 0.1772, 0.8091], ["O", 0.9722, 0.9658, 0.6961], ["O", 0.4839, 0.6478, 0.6999], ["O", 0.867, 0.8819, 0.6522], ["B", 0.2724, 0.9163, 0.6886], ["Si", 0.5238, 0.3566, 0.6751], ["O", 0.6246, 0.8559, 0.8248], ["O", 0.465, 0.7029, 0.9698], ["O", 0.0163, 0.6686, 0.8348], ["O", 0.3867, 0.3039, 0.6553], ["O", 0.1735, 0.6533, 0.6561], ["O", 0.7899, 0.6407, 0.613], ["O", 0.0259, 0.9729, 0.8879], ["O", 0.8466, 0.4364, 0.9196], ["Si", 0.7513, 0.5054, 0.6315], ["O", 0.8089, 0.6754, 0.9632], ["O", 0.9579, 0.0913, 0.9342], ["Si", 0.2166, 0.5073, 0.9075], ["O", 0.5278, 0.4348, 0.7033], ["B", 0.7997, 0.7697, 0.948], ["Si", 0.8632, 0.7403, 0.7696], ["O", 0.6146, 0.8153, 0.6662], ["Si", 0.7955, 0.0173, 0.9429], ["O", 0.4619, 0.2138, 0.7411], ["O", 0.483, 0.7193, 0.7799], ["O", 0.2632, 0.8345, 0.9203], ["O", 0.0987, 0.3027, 0.966], ["O", 0.4889, 0.3032, 0.9196], ["O", 0.8499, 0.1934, 0.7092], ["O", 0.2361, 0.2363, 0.9303], ["O", 0.1992, 0.5582, 0.7011], ["O", 0.5122, 0.9562, 0.7888], ["O", 0.8219, 0.3451, 0.7665], ["B", 0.5668, 0.383, 0.8984], ["O", 0.9599, 0.5267, 0.6924], ["B", 0.9815, 0.9578, 0.6682], ["Si", 0.1239, 0.6356, 0.6876], ["O", 0.219, 0.3092, 0.6145], ["O", 0.7252, 0.7299, 0.6978], ["Si", 0.491, 0.1382, 0.7155], ["O", 0.9812, 0.82, 0.7926], ["Si", 0.7817, 0.4547, 0.7796], ["O", 0.5822, 0.7254, 0.8718], ["Si", 0.5487, 0.0905, 0.8078], ["O", 0.8936, 0.5471, 0.6483], ["O", 0.8321, 0.9447, 0.862], ["O", 0.8344, 0.323, 0.6647], ["Si", 0.3259, 0.8843, 0.8375], ["O", 0.4877, 0.5365, 0.7483], ["O", 0.3405, 0.5125, 0.8887], ["O", 0.192, 0.8109, 0.6143], ["O", 0.0251, 0.7393, 0.8946], ["O", 0.772, 0.2003, 0.8954], ["Si", 0.0013, 0.8552, 0.9106], ["O", 0.1558, 0.595, 0.8925], ["O", 0.8704, 0.6, 0.7633], ["B", 0.4274, 0.6473, 0.9438], ["B", 0.0852, 0.3678, 0.8087], ["B", 0.8421, 0.4298, 0.9483], ["O", 0.7814, 0.0978, 0.7611], ["O", 0.633, 0.9888, 0.871], ["O", 0.4379, 0.4289, 0.9624], ["B", 0.9499, 0.9364, 0.8639], ["O", 0.0208, 0.0266, 0.6117], ["O", 0.3695, 0.1604, 0.9645], ["Si", 0.4926, 0.8187, 0.8046], ["Si", 0.4691, 0.2707, 0.7718], ["O", 0.6921, 0.3618, 0.6142], ["Si", 0.8351, 0.8666, 0.715], ["B", 0.8913, 0.463, 0.6686], ["Si", 0.5415, 0.612, 0.7777], ["O", 0.2707, 0.8418, 0.8681], ["O", 0.3542, 0.7651, 0.8239], ["O", 0.3002, 0.4792, 0.6582], ["B", 0.1243, 0.0461, 0.6281], ["O", 0.981, 0.2615, 0.7939], ["Si", 0.5076, 0.6035, 0.8941], ["O", 0.2431, 0.8488, 0.9672], ["B", 0.3306, 0.3851, 0.797], ["Si", 0.9423, 0.4996, 0.8342], ["Si", 0.8879, 0.2216, 0.677], ["Si", 0.2071, 0.4301, 0.6863], ["Si", 0.0978, 0.2458, 0.9359], ["O", 0.3391, 0.0085, 0.7087], ["O", 0.327, 0.6732, 0.6126], ["O", 0.9913, 0.8914, 0.8422], ["O", 0.5771, 0.5071, 0.8912], ["Si", 0.3479, 0.4028, 0.6355], ["O", 0.3123, 0.9466, 0.6613], ["O", 0.0477, 0.5224, 0.6107], ["O", 0.2567, 0.0679, 0.6167], ["O", 0.6202, 0.4122, 0.7749], ["O", 0.7362, 0.9334, 0.7218], ["O", 0.8133, 0.0825, 0.6579], ["Si", 0.177, 0.7496, 0.8933], ["O", 0.8886, 0.4307, 0.8642], ["O", 0.0565, 0.4565, 0.8235], ["B", 0.6086, 0.7324, 0.6876], ["O", 0.2154, 0.3815, 0.8082], ["O", 0.716, 0.3562, 0.9616], ["Si", 0.8271, 0.2204, 0.7833], ["O", 0.6406, 0.3389, 0.8831], ["O", 0.2821, 0.3921, 0.7109], ["O", 0.476, 0.1687, 0.7942], ["O", 0.0574, 0.301, 0.6765], ["O", 0.2156, 0.9062, 0.8193], ["O", 0.4647, 0.0143, 0.6148], ["O", 0.8419, 0.7957, 0.9213], ["O", 0.5913, 0.0763, 0.7243], ["O", 0.0919, 0.3491, 0.9126], ["Si", 0.0479, 0.8174, 0.8219], ["O", 0.2883, 0.5789, 0.9372], ["O", 0.5449, 0.2306, 0.6873], ["Si", 0.7897, 0.3539, 0.8909], ["O", 0.3326, 0.2848, 0.7803], ["O", 0.709, 0.6974, 0.7812], ["Si", 0.3869, 0.2861, 0.9449], ["O", 0.9688, 0.4996, 0.9615], ["O", 0.5292, 0.6688, 0.9252], ["O", 0.7583, 0.8646, 0.9595], ["O", 0.1675, 0.79, 0.6976], ["O", 0.8949, 0.8335, 0.7424], ["O", 0.6977, 0.9067, 0.615], ["Si", 0.3172, 0.9641, 0.6288], ["B", 0.2046, 0.8649, 0.942], ["B", 0.7, 0.0596, 0.8942], ["O", 0.472, 0.0329, 0.8371], ["O", 0.1118, 0.0281, 0.6559], ["O", 0.4592, 0.501, 0.8023], ["Si", 0.1818, 0.6522, 0.6238], ["O", 0.7606, 0.0996, 0.9656], ["O", 0.6484, 0.475, 0.6574], ["Si", 0.4459, 0.5051, 0.7166], ["Si", 0.7456, 0.9209, 0.6466], ["Si", 0.6659, 0.8751, 0.8571], ["O", 0.8163, 0.4609, 0.8122], ["O", 0.4808, 0.5051, 0.6165], ["O", 0.1037, 0.9037, 0.9375]]}, "structure_after_r2scan": {"lattice_angstrom": [[9.567, 5.524, 0.0], [-9.567, 5.524, 0.0], [0.0, 0.0, 48.617]], "sites_fractional": [["Ga", 0.0021, 0.4996, 0.575], ["Ga", 0.1655, 0.8272, 0.5748], ["Ga", 0.0019, 0.9999, 0.5754], ["Ga", 0.1747, 0.3309, 0.5792], ["Ga", 0.3361, 0.6658, 0.5758], ["Ga", 0.3259, 0.159, 0.5771], ["Ga", 0.4983, 0.5012, 0.5798], ["Ga", 0.6682, 0.8364, 0.5801], ["Ga", 0.4968, 0.9972, 0.5787], ["Ga", 0.6684, 0.3354, 0.5778], ["Ga", 0.8274, 0.6619, 0.577], ["Ga", 0.8329, 0.1627, 0.572], ["N", 0.1692, 0.6664, 0.5617], ["N", 0.3313, 0.9974, 0.5635], ["N", 0.168, 0.1656, 0.5627], ["N", 0.3329, 0.498, 0.5637], ["N", 0.5037, 0.8365, 0.5647], ["N", 0.4958, 0.3294, 0.5659], ["N", 0.6622, 0.6685, 0.5647], ["N", 0.8339, 0.9973, 0.5633], ["N", 0.6652, 0.1647, 0.5651], ["N", 0.8348, 0.4989, 0.5629], ["N", 0.9981, 0.8289, 0.5644], ["N", 0.0035, 0.3288, 0.565], ["Ga", 0.1677, 0.6671, 0.5227], ["Ga", 0.3333, 0.0001, 0.5236], ["Ga", 0.1676, 0.1674, 0.5234], ["Ga", 0.3336, 0.4995, 0.5241], ["Ga", 0.5011, 0.834, 0.5245], ["Ga", 0.4988, 0.3334, 0.5248], ["Ga", 0.6649, 0.667, 0.5246], ["Ga", 0.8327, 0.9978, 0.5232], ["Ga", 0.6649, 0.1665, 0.5238], ["Ga", 0.8335, 0.5003, 0.5235], ["Ga", 0.9993, 0.8319, 0.5239], ["Ga", 0.0025, 0.3338, 0.5237], ["N", 0.0, 0.5, 0.5105], ["N", 0.1667, 0.8333, 0.5105], ["N", 0.0, 0.0, 0.5105], ["N", 0.1667, 0.3333, 0.5105], ["N", 0.3333, 0.6667, 0.5105], ["N", 0.3333, 0.1667, 0.5105], ["N", 0.5, 0.5, 0.5105], ["N", 0.6667, 0.8333, 0.5105], ["N", 0.5, 0.0, 0.5105], ["N", 0.6667, 0.3333, 0.5105], ["N", 0.8333, 0.6667, 0.5105], ["N", 0.8333, 0.1667, 0.5105], ["Ga", 0.0, 0.5, 0.4703], ["Ga", 0.1667, 0.8333, 0.4703], ["Ga", 0.0, 0.0, 0.4703], ["Ga", 0.1667, 0.3333, 0.4703], ["Ga", 0.3333, 0.6667, 0.4703], ["Ga", 0.3333, 0.1667, 0.4703], ["Ga", 0.5, 0.5, 0.4703], ["Ga", 0.6667, 0.8333, 0.4703], ["Ga", 0.5, 0.0, 0.4703], ["Ga", 0.6667, 0.3333, 0.4703], ["Ga", 0.8333, 0.6667, 0.4703], ["Ga", 0.8333, 0.1667, 0.4703], ["N", 0.1667, 0.6667, 0.4571], ["N", 0.3333, 1.0, 0.4571], ["N", 0.1667, 0.1667, 0.4571], ["N", 0.3333, 0.5, 0.4571], ["N", 0.5, 0.8333, 0.4571], ["N", 0.5, 0.3333, 0.4571], ["N", 0.6667, 0.6667, 0.4571], ["N", 0.8333, 1.0, 0.4571], ["N", 0.6667, 0.1667, 0.4571], ["N", 0.8333, 0.5, 0.4571], ["N", 0.0, 0.8333, 0.4571], ["N", 1.0, 0.3333, 0.4571], ["Ga", 0.1667, 0.6667, 0.4169], ["Ga", 0.3333, 1.0, 0.4169], ["Ga", 0.1667, 0.1667, 0.4169], ["Ga", 0.3333, 0.5, 0.4169], ["Ga", 0.5, 0.8333, 0.4169], ["Ga", 0.5, 0.3333, 0.4169], ["Ga", 0.6667, 0.6667, 0.4169], ["Ga", 0.8333, 1.0, 0.4169], ["Ga", 0.6667, 0.1667, 0.4169], ["Ga", 0.8333, 0.5, 0.4169], ["Ga", 0.0, 0.8333, 0.4169], ["Ga", 1.0, 0.3333, 0.4169], ["N", 0.0, 0.5, 0.4037], ["N", 0.1667, 0.8333, 0.4037], ["N", 0.0, 0.0, 0.4037], ["N", 0.1667, 0.3333, 0.4037], ["N", 0.3333, 0.6667, 0.4037], ["N", 0.3333, 0.1667, 0.4037], ["N", 0.5, 0.5, 0.4037], ["N", 0.6667, 0.8333, 0.4037], ["N", 0.5, 0.0, 0.4037], ["N", 0.6667, 0.3333, 0.4037], ["N", 0.8333, 0.6667, 0.4037], ["N", 0.8333, 0.1667, 0.4037], ["Ga", 0.0, 0.5, 0.3634], ["Ga", 0.1667, 0.8333, 0.3634], ["Ga", 0.0, 0.0, 0.3634], ["Ga", 0.1667, 0.3333, 0.3634], ["Ga", 0.3333, 0.6667, 0.3634], ["Ga", 0.3333, 0.1667, 0.3634], ["Ga", 0.5, 0.5, 0.3634], ["Ga", 0.6667, 0.8333, 0.3634], ["Ga", 0.5, 0.0, 0.3634], ["Ga", 0.6667, 0.3333, 0.3634], ["Ga", 0.8333, 0.6667, 0.3634], ["Ga", 0.8333, 0.1667, 0.3634], ["N", 0.1667, 0.6667, 0.3503], ["N", 0.3333, 1.0, 0.3503], ["N", 0.1667, 0.1667, 0.3503], ["N", 0.3333, 0.5, 0.3503], ["N", 0.5, 0.8333, 0.3503], ["N", 0.5, 0.3333, 0.3503], ["N", 0.6667, 0.6667, 0.3503], ["N", 0.8333, 1.0, 0.3503], ["N", 0.6667, 0.1667, 0.3503], ["N", 0.8333, 0.5, 0.3503], ["N", 0.0, 0.8333, 0.3503], ["N", 1.0, 0.3333, 0.3503], ["H", 0.3333, 1.0, 0.3293], ["H", 0.1667, 0.1667, 0.3293], ["H", 0.3333, 0.5, 0.3293], ["H", 0.5, 0.8333, 0.3293], ["H", 0.6667, 0.6667, 0.3293], ["H", 0.6667, 0.1667, 0.3293], ["H", 0.8333, 0.5, 0.3293], ["H", 0.0, 0.8333, 0.3293], ["H", 1.0, 0.3333, 0.3293], ["Ga", 0.9961, 0.4996, 0.9981], ["Ga", 0.1714, 0.8335, 0.0002], ["Ga", 0.0007, 0.001, 0.006], ["Ga", 0.1612, 0.3346, 0.0009], ["Ga", 0.3426, 0.6703, 0.9992], ["Ga", 0.3407, 0.1688, 0.0002], ["Ga", 0.4917, 0.492, 0.9981], ["Ga", 0.6587, 0.8267, 0.9964], ["Ga", 0.5003, 0.0051, 0.0056], ["Ga", 0.6736, 0.3409, 0.9979], ["Ga", 0.8272, 0.6653, 0.0001], ["Ga", 0.8297, 0.1649, 0.9996], ["N", 0.1702, 0.664, 0.0117], ["N", 0.3329, 0.0014, 0.0149], ["N", 0.1701, 0.1682, 0.0129], ["N", 0.33, 0.4986, 0.0132], ["N", 0.505, 0.8412, 0.0139], ["N", 0.5062, 0.3357, 0.0134], ["N", 0.6577, 0.6641, 0.012], ["N", 0.8303, 0.9958, 0.013], ["N", 0.6672, 0.1719, 0.0133], ["N", 0.8354, 0.5066, 0.0138], ["N", 0.0016, 0.8327, 0.0124], ["N", 0.9921, 0.332, 0.0136], ["Ga", 0.1669, 0.6647, 0.0524], ["Ga", 0.3327, 0.0005, 0.0544], ["Ga", 0.1689, 0.1686, 0.0537], ["Ga", 0.3336, 0.5, 0.053], ["Ga", 0.5009, 0.8333, 0.0539], ["Ga", 0.5024, 0.3348, 0.0528], ["Ga", 0.6644, 0.6659, 0.0524], ["Ga", 0.8309, 0.9993, 0.0534], ["Ga", 0.6679, 0.1695, 0.0536], ["Ga", 0.8335, 0.5004, 0.0531], ["Ga", 0.9999, 0.8313, 0.0536], ["Ga", 0.9985, 0.3338, 0.0531], ["N", 0.0, 0.5, 0.0666], ["N", 0.1667, 0.8333, 0.0666], ["N", 0.0, 0.0, 0.0666], ["N", 0.1667, 0.3333, 0.0666], ["N", 0.3333, 0.6667, 0.0666], ["N", 0.3333, 0.1667, 0.0666], ["N", 0.5, 0.5, 0.0666], ["N", 0.6667, 0.8333, 0.0666], ["N", 0.5, 0.0, 0.0666], ["N", 0.6667, 0.3333, 0.0666], ["N", 0.8333, 0.6667, 0.0666], ["N", 0.8333, 0.1667, 0.0666], ["Ga", 0.0, 0.5, 0.1068], ["Ga", 0.1667, 0.8333, 0.1068], ["Ga", 0.0, 0.0, 0.1068], ["Ga", 0.1667, 0.3333, 0.1068], ["Ga", 0.3333, 0.6667, 0.1068], ["Ga", 0.3333, 0.1667, 0.1068], ["Ga", 0.5, 0.5, 0.1068], ["Ga", 0.6667, 0.8333, 0.1068], ["Ga", 0.5, 0.0, 0.1068], ["Ga", 0.6667, 0.3333, 0.1068], ["Ga", 0.8333, 0.6667, 0.1068], ["Ga", 0.8333, 0.1667, 0.1068], ["N", 0.1667, 0.6667, 0.12], ["N", 0.3333, 1.0, 0.12], ["N", 0.1667, 0.1667, 0.12], ["N", 0.3333, 0.5, 0.12], ["N", 0.5, 0.8333, 0.12], ["N", 0.5, 0.3333, 0.12], ["N", 0.6667, 0.6667, 0.12], ["N", 0.8333, 1.0, 0.12], ["N", 0.6667, 0.1667, 0.12], ["N", 0.8333, 0.5, 0.12], ["N", 0.0, 0.8333, 0.12], ["N", 1.0, 0.3333, 0.12], ["Ga", 0.1667, 0.6667, 0.1603], ["Ga", 0.3333, 1.0, 0.1603], ["Ga", 0.1667, 0.1667, 0.1603], ["Ga", 0.3333, 0.5, 0.1603], ["Ga", 0.5, 0.8333, 0.1603], ["Ga", 0.5, 0.3333, 0.1603], ["Ga", 0.6667, 0.6667, 0.1603], ["Ga", 0.8333, 1.0, 0.1603], ["Ga", 0.6667, 0.1667, 0.1603], ["Ga", 0.8333, 0.5, 0.1603], ["Ga", 0.0, 0.8333, 0.1603], ["Ga", 1.0, 0.3333, 0.1603], ["N", 0.0, 0.5, 0.1734], ["N", 0.1667, 0.8333, 0.1734], ["N", 0.0, 0.0, 0.1734], ["N", 0.1667, 0.3333, 0.1734], ["N", 0.3333, 0.6667, 0.1734], ["N", 0.3333, 0.1667, 0.1734], ["N", 0.5, 0.5, 0.1734], ["N", 0.6667, 0.8333, 0.1734], ["N", 0.5, 0.0, 0.1734], ["N", 0.6667, 0.3333, 0.1734], ["N", 0.8333, 0.6667, 0.1734], ["N", 0.8333, 0.1667, 0.1734], ["Ga", 0.0, 0.5, 0.2137], ["Ga", 0.1667, 0.8333, 0.2137], ["Ga", 0.0, 0.0, 0.2137], ["Ga", 0.1667, 0.3333, 0.2137], ["Ga", 0.3333, 0.6667, 0.2137], ["Ga", 0.3333, 0.1667, 0.2137], ["Ga", 0.5, 0.5, 0.2137], ["Ga", 0.6667, 0.8333, 0.2137], ["Ga", 0.5, 0.0, 0.2137], ["Ga", 0.6667, 0.3333, 0.2137], ["Ga", 0.8333, 0.6667, 0.2137], ["Ga", 0.8333, 0.1667, 0.2137], ["N", 0.1667, 0.6667, 0.2269], ["N", 0.3333, 1.0, 0.2269], ["N", 0.1667, 0.1667, 0.2269], ["N", 0.3333, 0.5, 0.2269], ["N", 0.5, 0.8333, 0.2269], ["N", 0.5, 0.3333, 0.2269], ["N", 0.6667, 0.6667, 0.2269], ["N", 0.8333, 1.0, 0.2269], ["N", 0.6667, 0.1667, 0.2269], ["N", 0.8333, 0.5, 0.2269], ["N", 0.0, 0.8333, 0.2269], ["N", 1.0, 0.3333, 0.2269], ["H", 0.3333, 1.0, 0.2478], ["H", 0.1667, 0.1667, 0.2478], ["H", 0.3333, 0.5, 0.2478], ["H", 0.5, 0.8333, 0.2478], ["H", 0.6667, 0.6667, 0.2478], ["H", 0.6667, 0.1667, 0.2478], ["H", 0.8333, 0.5, 0.2478], ["H", 0.0, 0.8333, 0.2478], ["H", 1.0, 0.3333, 0.2478], ["O", 0.7135, 0.9901, 0.9142], ["Si", 0.731, 0.0776, 0.7295], ["O", 0.7186, 0.1786, 0.8091], ["O", 0.9672, 0.9662, 0.6963], ["O", 0.4782, 0.6441, 0.7003], ["O", 0.8617, 0.8798, 0.6525], ["B", 0.271, 0.9145, 0.6892], ["Si", 0.5228, 0.3541, 0.6755], ["O", 0.6352, 0.856, 0.8218], ["O", 0.4686, 0.7054, 0.9696], ["O", 0.0075, 0.6768, 0.8345], ["O", 0.3863, 0.3013, 0.6554], ["O", 0.1722, 0.6495, 0.6564], ["O", 0.7836, 0.6371, 0.6129], ["O", 0.0113, 0.978, 0.8872], ["O", 0.8471, 0.4422, 0.9195], ["Si", 0.7485, 0.5034, 0.6315], ["O", 0.8099, 0.6788, 0.9632], ["O", 0.966, 0.0964, 0.9353], ["Si", 0.215, 0.5144, 0.9078], ["O", 0.5274, 0.4353, 0.7032], ["B", 0.7994, 0.7718, 0.9477], ["Si", 0.8631, 0.7461, 0.7705], ["O", 0.6081, 0.8107, 0.6663], ["Si", 0.801, 0.0221, 0.9422], ["O", 0.4572, 0.2132, 0.7423], ["O", 0.4869, 0.7238, 0.7771], ["O", 0.2629, 0.8507, 0.9184], ["O", 0.1084, 0.3126, 0.9658], ["O", 0.4977, 0.3182, 0.9194], ["O", 0.8396, 0.1963, 0.7089], ["O", 0.2427, 0.2446, 0.9297], ["O", 0.1914, 0.5482, 0.7014], ["O", 0.5126, 0.9572, 0.7885], ["O", 0.8181, 0.3487, 0.7664], ["B", 0.5697, 0.3943, 0.8972], ["O", 0.9566, 0.527, 0.6919], ["B", 0.9763, 0.9556, 0.6684], ["Si", 0.1221, 0.6314, 0.688], ["O", 0.2181, 0.3056, 0.6145], ["O", 0.7206, 0.7306, 0.6988], ["Si", 0.485, 0.137, 0.7166], ["O", 0.9768, 0.8324, 0.794], ["Si", 0.7797, 0.4584, 0.7801], ["O", 0.5768, 0.7385, 0.8712], ["Si", 0.5494, 0.0895, 0.8082], ["O", 0.8932, 0.5484, 0.6476], ["O", 0.8362, 0.8746, 0.852], ["O", 0.8382, 0.3248, 0.6632], ["Si", 0.3301, 0.8724, 0.8355], ["O", 0.4819, 0.5281, 0.7484], ["O", 0.3377, 0.5245, 0.888], ["O", 0.1908, 0.8086, 0.6148], ["O", 0.0248, 0.7511, 0.8931], ["O", 0.7752, 0.2096, 0.8946], ["Si", 0.9967, 0.8629, 0.9095], ["O", 0.1483, 0.6004, 0.8946], ["O", 0.8733, 0.6068, 0.765], ["B", 0.4302, 0.6512, 0.9434], ["B", 0.0857, 0.3779, 0.8085], ["B", 0.8422, 0.432, 0.9481], ["O", 0.7824, 0.1035, 0.761], ["O", 0.7111, 0.0147, 0.8659], ["O", 0.4424, 0.4354, 0.9625], ["B", 0.9707, 0.9321, 0.8606], ["O", 0.0182, 0.0248, 0.6119], ["O", 0.3745, 0.1676, 0.9639], ["Si", 0.5002, 0.8192, 0.8028], ["Si", 0.4671, 0.2708, 0.7732], ["O", 0.6888, 0.3595, 0.6142], ["Si", 0.8312, 0.8684, 0.7155], ["B", 0.8917, 0.4638, 0.6678], ["Si", 0.5399, 0.6118, 0.7769], ["O", 0.2652, 0.8315, 0.8656], ["O", 0.367, 0.7571, 0.8236], ["O", 0.2939, 0.4722, 0.6583], ["B", 0.121, 0.0425, 0.6284], ["O", 0.9812, 0.2714, 0.7938], ["Si", 0.5055, 0.6122, 0.8927], ["O", 0.2367, 0.8533, 0.9657], ["B", 0.3297, 0.3902, 0.7977], ["Si", 0.9423, 0.5088, 0.8339], ["Si", 0.8826, 0.2191, 0.6769], ["Si", 0.2011, 0.4214, 0.6864], ["Si", 0.1043, 0.2527, 0.9359], ["O", 0.3322, 0.0102, 0.7091], ["O", 0.3257, 0.6707, 0.6128], ["O", 0.0684, 0.9381, 0.8431], ["O", 0.5714, 0.5131, 0.8888], ["Si", 0.3457, 0.3991, 0.6357], ["O", 0.3108, 0.9446, 0.6618], ["O", 0.0474, 0.5212, 0.6108], ["O", 0.2535, 0.0645, 0.6172], ["O", 0.6178, 0.4138, 0.7755], ["O", 0.7335, 0.9366, 0.722], ["O", 0.8049, 0.0779, 0.6586], ["Si", 0.1746, 0.7566, 0.8923], ["O", 0.8946, 0.4419, 0.8642], ["O", 0.0589, 0.4695, 0.8229], ["B", 0.6033, 0.7299, 0.6881], ["O", 0.2146, 0.3888, 0.8083], ["O", 0.7158, 0.359, 0.9615], ["Si", 0.8265, 0.2256, 0.7832], ["O", 0.6461, 0.3516, 0.8824], ["O", 0.2787, 0.385, 0.7107], ["O", 0.4761, 0.1699, 0.7957], ["O", 0.0518, 0.2908, 0.677], ["O", 0.2262, 0.8848, 0.8135], ["O", 0.4618, 0.0117, 0.6151], ["O", 0.8377, 0.7946, 0.9208], ["O", 0.5829, 0.0725, 0.7255], ["O", 0.0942, 0.3541, 0.9128], ["Si", 0.0638, 0.8292, 0.8203], ["O", 0.2904, 0.5845, 0.9373], ["O", 0.5428, 0.2288, 0.6883], ["Si", 0.7933, 0.363, 0.8904], ["O", 0.3322, 0.2863, 0.7823], ["O", 0.7065, 0.6967, 0.781], ["Si", 0.3933, 0.2945, 0.9444], ["O", 0.969, 0.4986, 0.9615], ["O", 0.53, 0.6729, 0.9243], ["O", 0.7604, 0.8686, 0.9591], ["O", 0.1704, 0.7863, 0.6983], ["O", 0.8929, 0.8368, 0.7428], ["O", 0.694, 0.905, 0.6151], ["Si", 0.3153, 0.9621, 0.6294], ["B", 0.2015, 0.875, 0.9406], ["B", 0.7327, 0.0731, 0.8913], ["O", 0.4747, 0.0235, 0.8374], ["O", 0.1072, 0.0236, 0.6563], ["O", 0.4578, 0.5083, 0.8023], ["Si", 0.1811, 0.6503, 0.6242], ["O", 0.7629, 0.1021, 0.9649], ["O", 0.6478, 0.4714, 0.6577], ["Si", 0.4414, 0.5006, 0.7166], ["Si", 0.7393, 0.9173, 0.647], ["Si", 0.6879, 0.869, 0.8532], ["O", 0.8122, 0.4609, 0.8127], ["O", 0.4783, 0.5025, 0.6168], ["O", 0.0999, 0.9134, 0.9364]]}, "definitions": "The barrier for holes is the channel's valence edge less the insulator's, and that for electrons is the insulator's conduction edge less the channel's. By our own rule, the glass's valence edge passes over one filled level for every 20 anions, which in oxides usually puts it 0.2 to 0.7 eV under the highest, and with nitrogen can put it further. Its conduction edge passes over up to as many empty levels that are spread over fewer than ten atoms.", "run_times": ["r²SCAN and HSE06 on the channel's crystal (4 atoms): 11 s on 16 vCPUs (Intel Xeon).", "melt, quench and vibrations of the glass with PET-MAD, 6 runs (114 atoms): 1,410 to 1,624 s each on 4 vCPUs (Intel Xeon).", "r²SCAN relaxation of the glass in the DFT code, 6 runs (114 atoms): 111 to 487 s each on 16 vCPUs (AMD EPYC, Intel Xeon).", "levels of the glass in the DFT code, once with HSE06 and twice with dielectric-dependent PBE0, 6 runs (114 atoms): 190 to 343 s each on 16 vCPUs (AMD EPYC).", "melt and quench of the insulator on the channel with PET-MAD, 10 runs (308 atoms): 949 to 1,938 s each on 16 vCPUs (AMD EPYC, Intel Xeon).", "r²SCAN relaxation of the stack in the DFT code, 10 runs (398 atoms): 405 to 682 s each on 16 vCPUs (AMD EPYC, Intel Xeon)."]}